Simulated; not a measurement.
{"property": "core-level binding energies and their shifts (XPS)", "surface": "bare cubic TaN(100), distorted", "species": "SiMe3Cl (chlorotrimethylsilane), adsorbed whole. Its Cl is bonded to 1 Ta of the surface.", "series": ["Core levels after adsorption of trimethylsilyl compounds, Me3SiX, on bare cubic TaN(100), distorted, changing the group X", "Core levels after adsorption of the methylchlorosilanes on bare cubic TaN(100), distorted, changing the number of Cl", "Core levels after adsorption of SiMe3Cl on the bare (100) faces of cubic nitrides and carbides, changing the compound"], "slab": "The slab was cut from the bulk crystal, with 3 atomic layers. The lowest is held at the bulk's places. The best arrangements from annealing with the learned potential PET-MAD-S were at most 0.01 eV lower in DFT. Here its cell has 48 Ta, 48 N, Si, 3 C, 9 H and Cl in all, on 1.54 nm², which makes 0.65 of the added species per nm². Real cubic TaN has vacancies. This perfect, thin slab distorts, which lifts one top N in four and lowers the energy by about 0.17 eV for each top Ta. That pattern is this cell's, not a measured one, and an adsorbate can change it. The clean face is metastable, as a rearranged form of a slab of 64 atoms lies about 0.9 eV lower in r²SCAN+rVV10.", "definition": "A binding energy is the energy that takes one electron out of that atom's core shell, with the other electrons relaxed and the nuclei held, as in the main line of an X-ray photoelectron spectrum (XPS). It counts from the Fermi level. For a shift from a gas, the clean face's work function is added. A shift is this line less the other, so that a positive one is a higher binding energy. Its initial-state part is the change in the depth of the shell's Kohn–Sham level without a hole, and its final-state part is the rest, which is negative where the hole is better screened. Satellites, multiplets and vibrations are left out.", "method": "Plane-wave PAW DFT in VASP 6.6.1, in r²SCAN, RPBE and PBEsol, all on that one structure, with a cutoff of 450 eV, real-space projectors, Gaussian smearing of 0.15 eV, a Γ-centred 3×3 mesh, and the Coulomb kernel cut off across the vacuum. The PAW files are Ta_pv, N_GW, Si_GW, C, H and Cl_GW. Each energy is the difference of two self-consistent total energies, with and without the hole (ΔSCF). The hole is spherical and has no spin, and the rest of the core is frozen. The runs have no spin. The electron goes to the Fermi level. Our own classical correction, for a charge and its mirror image with the calculated dipole, takes out the repulsion of the hole's periodic images. Charges are Bader's, from critic2, and count the hole's own. They're only a rough guide to a shift, since a hole makes its atom's basin swell, and the border between two atoms of one element moves easily. So a species' gain of Bader electrons overstates what the hole draws from the slab, most of all where its atom is bonded to the surface. A bond here is a distance within about 0.4 Å of the sum of two covalent radii.", "scale": "The calculation gives only differences, so each functional is made to match one measured line of each element, which no shift depends on: Si 2p3/2 at 107.1 eV in SiH4 gas (our estimate from the 107.3 eV that Ozaki et al., 2016 give for Si 2p, which we take for the doublet's centre); Cl 2p3/2 at 207.39 eV in HCl gas (as given by Beach, 1985); C 1s at 290.84 eV in CH4 gas (as given by Wang and Chong, 2025); Ta 4f7/2 at 21.6 eV from the Fermi level in tantalum (as given by the X-Ray Data Booklet); N 1s at 405.52 eV in NH3 gas (as given by Jana and Herbert, 2023).", "known_errors": "Our lab check was on faces of metals, clean and with atoms or small molecules. r²SCAN missed 19 measured shifts of the substrate's own top atoms by 0.07 eV on average, or 20% of their mean size (RPBE by 0.06 eV and PBEsol by 0.06 eV), and by 0.1 at most, and had the right sign in 15 of the 15 of 0.2 eV or more. It missed 34 binding energies by 0.20 eV on average, or 0.05% (RPBE by 0.26 eV and PBEsol by 0.27 eV), and by 0.7 at most. In a change of those from one species or surface to another it missed by 0.29 eV, or 23% of the changes' mean size. That met our own marks. It had no case like this one, with such a species on this sort of substrate, so these values' errors may be larger. The scale of Ta is set in a metallic crystal, and carries over to other materials less well. On such scales r²SCAN's binding energies of gases were off from measurements by -0.1 to +0.1 eV for Sn, -1.2 to -0.3 eV for Ti, -1.1 to -0.3 eV for Cr, +0.3 to +0.4 eV for Fe and +0.2 to +0.9 eV for Co (at most 0.3%), and no other element was tested. A distance between such a line and another element's has that error too, and shifts between like compounds should be surer. On the molecules by which we chose the PAW files, r²SCAN's shifts differed on average from those of all-electron PySCF, whose whole core relaxes, by 0.18 eV for Si (7%; 6 molecules; 0.11 eV in the final-state part alone), 0.09 eV for Cl (3%; 7 molecules; 0.03 eV in the final-state part alone), 0.05 eV for C (1%; 10 molecules; 0.03 eV in the final-state part alone), 0.19 eV for Ta (6%; 3 molecules; 0.07 eV in the final-state part alone) and 0.04 eV for N (1%; 8 molecules; 0.02 eV in the final-state part alone). In tests on Al, Cu or Ru, a line moved by 0.02 eV on average and 0.07 at most with the holes twice as far apart, at the same coverage (6 holes, in PBEsol); by 0.01 eV on average and 0.02 at most with a finer k-mesh (6 holes, in PBEsol); by 0.04 eV on average and 0.14 at most with a cutoff of 600 eV and exact projectors (6 holes, in r²SCAN). At the top of a tall species the holes' distance moved one by 0.11 eV. No thicker slab of a metal was tested. No shift of a surface species from a free molecule was checked against measurements, and such a one also has the error of the face's vacuum level. The lines are for this coverage, and include the field of the species in the other cells. In three PBEsol tests outside metals, a quarter of the coverage moved a line by 0.14 to 0.37 eV, or 14 to 27% of the species' change to the vacuum level. A line also depends on its structure: bonds 0.02 Å shorter moved one molecule's Hf 4f by 0.22 eV.", "substrate": {"about": "Its own lines are of a hole in a supercell of 128 atoms of the bulk crystal, at the slab's calculated lattice. The scales' crystals have lattices of their own, so even a pure metal's line can differ a little from the one that sets its scale.", "doubt": "Ta's levels in the clean slab's middle lie 0.8 eV higher than the bulk's, from the Fermi level in r²SCAN. So the slab is probably too thin, or too distorted, and its lines and shifts may be off by as much.", "binding_energy_eV": {"Ta 4f7/2": {"r²SCAN": 24.02, "RPBE": 23.92, "PBEsol": 23.89}, "N 1s": {"r²SCAN": 398.42, "RPBE": 398.45, "PBEsol": 398.64}}, "clean_face's_work_function_eV": {"r²SCAN": 3.28, "RPBE": 3.18, "PBEsol": 3.49}, "work_function_with_the_species_in_r²SCAN_eV": 2.56}, "lines": [{"line": "Si 2p3/2", "atom": "Si1", "which_is": "Si in SiMe3Cl, bonded to 3 C and Cl", "atoms_like_it_with_itself": 1, "bond_lengths_ang": {"C": [1.85, 1.86, 1.86], "Cl": [2.13]}, "height_over_the_clean_face's_outermost_heavy_atom_ang": 3.2, "doubt": "With a hole in every cell the work function is under 2 eV, so the species probably draws too many electrons. In one such test, putting the holes twice as far apart cut those by 30%, and the line by 0.11 eV.", "binding_energy_eV": {"r²SCAN": 102.52, "RPBE": 102.3, "PBEsol": 102.26}, "shifts": [{"from": "free SiMe3Cl's Si bonded to 3 C and Cl", "eV": {"r²SCAN": -1.12, "RPBE": -1.32, "PBEsol": -1.15}, "initial-state_part_in_r²SCAN_eV": 1.13, "final-state_part_in_r²SCAN_eV": -2.25}], "in_r²SCAN": {"bader_charge_without_and_with_the_hole_e": [2.79, 1.7], "species'_gain_of_bader_electrons_with_the_hole": 0.76, "correction_for_the_hole's_images_already_included_eV": -0.02}}, {"line": "Cl 2p3/2", "atom": "Cl2", "which_is": "Cl in SiMe3Cl, bonded to Si, and to Ta of the surface", "atoms_like_it_with_itself": 1, "bond_lengths_ang": {"Si": [2.13], "surface Ta": [2.73]}, "height_over_the_clean_face's_outermost_heavy_atom_ang": 2.1, "doubt": "With a hole in every cell the work function is under 2 eV, so the species probably draws too many electrons. In one such test, putting the holes twice as far apart cut those by 30%, and the line by 0.11 eV.", "binding_energy_eV": {"r²SCAN": 201.36, "RPBE": 201.2, "PBEsol": 201.1}, "shifts": [{"from": "free SiMe3Cl's Cl bonded to Si", "eV": {"r²SCAN": -0.69, "RPBE": -0.88, "PBEsol": -0.73}, "initial-state_part_in_r²SCAN_eV": 1.52, "final-state_part_in_r²SCAN_eV": -2.21}], "in_r²SCAN": {"bader_charge_without_and_with_the_hole_e": [-0.77, -0.14], "species'_gain_of_bader_electrons_with_the_hole": 0.46, "correction_for_the_hole's_images_already_included_eV": -0.02}}, {"line": "C 1s", "atom": "C3", "which_is": "C in SiMe3Cl, bonded to 3 H and Si", "atoms_like_it_with_itself": 3, "bond_lengths_ang": {"H": [1.09, 1.09, 1.09], "Si": [1.86]}, "height_over_the_clean_face's_outermost_heavy_atom_ang": 4.9, "doubt": "The hole draws much of an electron from the slab, although it lies over 4 Å above the surface. That state may be weak in a spectrum, whose main line would then lie higher.", "binding_energy_eV": {"r²SCAN": 286.31, "RPBE": 286.08, "PBEsol": 286.11}, "shifts": [{"from": "free SiMe3Cl's C bonded to 3 H and Si", "eV": {"r²SCAN": -0.56, "RPBE": -0.85, "PBEsol": -0.6}, "initial-state_part_in_r²SCAN_eV": 0.93, "final-state_part_in_r²SCAN_eV": -1.49}], "in_r²SCAN": {"bader_charge_without_and_with_the_hole_e": [-0.76, -1.55], "species'_gain_of_bader_electrons_with_the_hole": 0.72, "range_of_the_like_atoms'_initial-state_shifts_from_this_one_eV": [-0.06, 0.1], "correction_for_the_hole's_images_already_included_eV": -0.01}}, {"line": "Ta 4f7/2", "atom": "Ta4", "which_is": "surface Ta bonded to 5 N, and to Cl of the species", "atoms_like_it_with_itself": 1, "bond_lengths_ang": {"N": [2.18, 2.18, 2.22, 2.27, 2.28], "species Cl": [2.73]}, "height_over_the_clean_face's_outermost_heavy_atom_ang": -0.7, "binding_energy_eV": {"r²SCAN": 23.98, "RPBE": 23.84, "PBEsol": 23.82}, "shifts": [{"from": "the substrate's own line", "eV": {"r²SCAN": -0.04, "RPBE": -0.08, "PBEsol": -0.07}, "initial-state_part_in_r²SCAN_eV": -0.13, "final-state_part_in_r²SCAN_eV": 0.09}], "in_r²SCAN": {"bader_charge_without_and_with_the_hole_e": [1.84, 1.34], "correction_for_the_hole's_images_already_included_eV": 0.0}}], "agreement_of_the_functionals": {"shifts_whose_sign_they_agree_on": 3, "shifts_whose_sign_they_disagree_on": 0, "other_shifts_within_0.1_eV_of_zero_in_one_or_more": 1, "their_mean_span": "0.18 eV, or 30% of the shifts' mean size"}, "clean_face's_top_atoms'_binding_energies_in_r²SCAN_eV": ["Ta bonded to 5 N, 0.7 Å deep: 23.85"], "structure": {"about": "In Å, with z along the outward normal. The atoms with lines are numbered, and the rest of the species and the slab's nearest atoms follow.", "cell_ang": [[12.409, 0.0, 0.0], [0.0, 12.409, 0.0], [0.0, 0.0, 21.0]], "atoms": ["Si1 0.00 0.00 0.00", "Cl2 0.89 -1.59 -1.11", "C3 0.58 -0.33 1.73", "Ta4 1.03 -1.31 -3.82", "C 0.66 1.61 -0.64", "H 0.59 2.39 0.13", "H 1.71 1.53 -0.93", "H 0.07 1.98 -1.49", "H 0.15 0.41 2.42", "H 0.27 -1.32 2.07", "H 1.66 -0.27 1.80", "C -1.84 -0.16 -0.18", "H -2.18 -1.16 0.09", "H -2.34 0.56 0.47", "H -2.16 0.04 -1.21", "N 0.94 -1.13 -5.99", "N 2.48 0.24 -3.30", "N 2.55 -2.90 -3.53", "N -0.65 0.23 -3.72", "N -0.59 -2.90 -3.71", "Ta 1.05 1.75 -3.87", "N -0.57 3.33 -3.69", "N -3.74 0.22 -3.54", "Ta 2.34 -2.88 -5.85", "Ta 3.95 -1.22 -3.84", "Ta 2.61 0.21 -5.81", "Ta -0.39 -2.86 -5.91", "Ta -2.29 -1.43 -3.85", "Ta -0.81 0.22 -5.90", "Ta 1.07 -4.53 -3.85", "Ta -2.29 1.87 -3.85", "N 2.54 3.33 -3.51"]}, "run_times": ["the ground state of a slab in VASP, in PBEsol and then RPBE and then r²SCAN (110 atoms): 2,561 s on 16 vCPUs (Intel Xeon).", "a core hole of a slab in VASP, in PBEsol and then RPBE and then r²SCAN, 4 runs (110 atoms): 2,053 to 3,840 s each on 16 vCPUs (AMD EPYC, Intel Xeon)."]}